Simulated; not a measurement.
{"formula": "C2H6BaN8O4", "space_group": "C2/c", "property": "effective masses", "method": {"name": "r²SCAN+rVV10 without spin–orbit coupling or phonons, as the bare bands' conductivity masses, averaged over each edge's carriers at 300 K", "program": "The DFT code and BoltzTraP2 26.3.1"}, "notes": ["A carrier's mass is the harmonic mean over directions.", "The distance to the next band is the least at one k-point, among the states within 0.1 eV of the edge.", "Coordinates of k are in the reciprocal axes of the conventional cell.", "The remaining notes are on the crystal's structure and ground state.", "The gap in r²SCAN+rVV10 is typically 20 to 30% too narrow, by our tests."], "caution": "Some of these results are doubtful; see the notes after them.", "values": {"electron_mass_mₑ": 4.8, "electron_masses_by_direction_mₑ": {"at 2° from c": 2.3, "at 2° from the normal to the bc plane": 9.9, "along b": 12}, "electron_density_of_states_mass_mₑ": 6.8, "effective_density_of_conduction_states_at_300_K_per_cm3": 4.4e+20, "conduction_bottom_at": "zone-boundary point k = (1, 0, 0)", "distance_to_the_next_conduction_band_eV": 0.08, "hole_mass_mₑ": 5.7, "hole_masses_by_direction_mₑ": {"along b": 3.4, "at 3° from a": 5.1, "at 3° from the normal to the ab plane": 26}, "hole_density_of_states_mass_mₑ": 7.0, "effective_density_of_valence_states_at_300_K_per_cm3": 4.7e+20, "valence_top_at": "Γ", "distance_to_the_next_valence_band_eV": 0.0}, "structure": {"cell": {"a": 15.451, "b": 6.156, "c": 9.143, "beta": 107.06}, "sites": [["Ba", "4e", 0, 0.1416, 0.25], ["C", "8f", 0.1931, 0.4619, 0.8533], ["O", "8f", 0.0101, 0.2451, 0.5673], ["O", "8f", 0.1077, 0.4836, 0.8116], ["N", "8f", 0.1644, 0.0228, 0.0072], ["N", "8f", 0.1678, 0.0971, 0.1413], ["N", "8f", 0.2461, 0.387, 0.7707], ["N", "8f", 0.25, 0.4878, 0.4921], ["H", "8f", 0.044, 0.3188, 0.9234], ["H", "8f", 0.0578, 0.3279, 0.6411], ["H", "8f", 0.2377, 0.4333, 0.5944]], "relaxed_in": "r²SCAN+rVV10", "starting_structure": "a measured one from the Crystallography Open Database"}, "ground_state": {"method": "r²SCAN+rVV10", "program": "dft", "energy_above_hull_meV_per_atom": 204, "magnetic_order": "none"}, "notes_on_the_results": {"on_the_method": {"known_error": "We have no test on bands as narrow as its electrons' and holes', whose masses depend strongly on the functional, and whose real carriers often hop as small polarons."}}, "run_times": {"this_property": ["r²SCAN+rVV10 single point with band energies, 6 runs (42 atoms, 30 k-points): from 12 s (bands at 13 k-points) to 60 s (bands at 265 k-points) on 16 vCPUs (AMD EPYC), summing to 3.8 min.", "BoltzTraP2, band interpolation and Boltzmann transport (42 atoms, 8 bands, 508 irreducible k-points): 13 s on 4 vCPUs (Intel Xeon).", "Together these used 61 vCPU-minutes."]}}